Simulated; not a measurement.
{"material": "amorphous SiO₂/largely crystalline HfO₂ with an oxide layer of 50% Hg and 50% Lu", "family": "dipole layers between amorphous silica and largely crystalline hafnia", "design": {"dopant": "Lu", "codopant": "Hg", "share": 50}, "added_cations_1e14_per_cm2": {"Hg": 3.63, "Lu": 3.63}, "method": "Learned potentials made this structure. NEP89 quenched the two films, and PET-MAD relaxed them, and then, with every mass set to 25 u, melted the middle of the stack at 5000 K, held it at 3200 K for 4.5 ps, cooled it to 1400 K in 9 ps and then to 100 K, and relaxed it. r²SCAN at 500 eV (PAW, Γ point, dipole correction) then relaxed it for up to 12 steps, towards 0.12 eV/Å. Atoms tagged 0 stayed where the potentials put them, and those tagged 2 moved as one body. The undoped stacks' and crystalline oxides' values were calculated beforehand in the DFT code, with the same PAW files. A threshold shift is the vacuum step of a blank, which is the same stack with a layer of HfO₂, less this stack's.", "check_against_measurements": "This method missed its check: for six elements, differences between mean shifts were 0.32 V off, where 0.25 was allowed and predicting no change gives 0.44. That supports a large change's direction, and not its size. The other quantities are unchecked. No measured shift was compared for Hg. No measured shift was compared for Lu.", "limits": "There is no silicon channel, gate metal or fixed charge, and the layer was put at the interface by hand. The potentials have no explicit long-range electrostatics. PET-MAD's energies favour large dipoles more than r²SCAN's do, so it probably exaggerates differences between layers. The slab's free faces can set its gap. The melt's height is fixed by an assumed volume for each oxide, which the added thickness mostly repeats.", "note": "This is one small glass. Its step scatters from glass to glass by 0.6 to 1.2 V, depending on the layer, so only the mean of many is a prediction. A state's shares are as the DFT code divides it among the atoms, and another division would give other shares.", "zero_of_the_shifts": "The blank only adds HfO₂ to HfO₂, which should shift nothing, yet its vacuum step lies 0.26 ± 0.05 V from that of the stack with no layer, for an unknown cause. So the zero of these shifts is unsure by about that much, and those from the blank were mostly more negative than the measured ones.", "r2SCAN": {"vacuum_step_hafnia_less_silica_eV": -0.743, "slab_gap_eV": 2.863, "highest_filled_state_shares": {"O": 0.92, "Si": 0.01, "Hf": 0.02, "Hg": 0.04, "Lu": 0.02}, "lowest_empty_state_shares": {"O": 0.39, "Si": 0.02, "Hf": 0.0, "Hg": 0.56, "Lu": 0.02}, "threshold_shift_V": -0.876, "largest_force_left_eV_per_angstrom": 1.228, "dopants": {"Hg": {"effective_coordination_number": 1.66, "oxygen_bond_angstrom": 2.086, "share_of_its_oxygens_on_Si": 0.86, "share_of_its_oxygens_on_Hf": 0.14}, "Lu": {"effective_coordination_number": 4.66, "oxygen_bond_angstrom": 2.161, "share_of_its_oxygens_on_Si": 0.74, "share_of_its_oxygens_on_Hf": 0.53}}, "Si_O_Si_bridges": 38, "oxygens_on_one_Si": 20, "O_O_bonds": 1}, "structure_from_the_learned_potentials": {"cell_angstrom": [10.5, 10.5, 29.0], "elements": "O O O O O O Si Si O Si Si O Si Si O O O Si O O O O O Si O Si O O O O O O Si O O Si Si Si O Si O O O O Si O O O Si O O Si Si Si O Si O O O Si O Si O O O Si O O O Si O O O Hf O Hf O O Hf O O O O O Hf Hf O O O O O O Hf O Hf O O O O Hf O O O O O O Hf Hf Hf Hf O O Hf O O O Hf Hf O O O Hf O O O Hf Hf Hf O Hf O O O Hf Hf O O Hf O O O O O Hf O Hg O O O O Lu O Hg Lu O Hg O Hg O Lu O Lu", "tags": "010010110101110000001111100001100101110110010101000011100010001111111111211221122212122212112112111122211112121122222122212122222121121112112111111111111111111111", "positions_angstrom": [[6.141, 8.973, 7.373], [7.285, 5.553, 15.297], [9.391, 1.949, 9.133], [10.166, 5.298, 6.327], [0.846, 7.7, 9.929], [6.963, 2.756, 8.485], [8.326, 3.215, 9.273], [0.116, 3.239, 15.164], [1.742, 6.793, 5.555], [5.041, 8.744, 10.341], [8.683, 5.002, 6.933], [9.034, 0.391, 11.193], [8.153, 1.853, 16.305], [3.616, 8.028, 16.025], [5.403, 3.307, 6.528], [3.148, 7.397, 7.732], [1.824, 9.548, 8.056], [3.17, 6.574, 6.327], [3.683, 3.306, 8.505], [4.172, 9.455, 9.122], [6.648, 8.404, 10.243], [9.591, 0.726, 13.771], [8.9, 7.087, 10.667], [3.943, 3.302, 10.193], [4.383, 7.257, 10.263], [0.199, 6.823, 6.077], [8.494, 9.266, 6.649], [4.538, 7.1, 5.598], [6.724, 8.22, 5.078], [5.34, 2.714, 10.897], [1.962, 5.241, 13.401], [7.877, 6.436, 6.712], [0.592, 8.653, 8.643], [2.658, 2.68, 10.949], [10.077, 9.801, 9.126], [9.041, 0.414, 9.598], [10.471, 6.733, 10.973], [7.342, 7.125, 11.064], [7.638, 0.006, 8.887], [6.598, 4.178, 14.732], [0.262, 4.574, 16.126], [3.407, 5.007, 6.579], [8.854, 4.558, 8.506], [0.284, 5.169, 10.825], [5.357, 8.448, 6.016], [9.305, 7.25, 15.098], [4.016, 9.436, 6.358], [7.745, 2.176, 17.863], [8.147, 7.855, 5.867], [7.968, 3.675, 6.248], [6.979, 1.038, 6.54], [7.304, 10.127, 7.361], [6.695, 2.98, 11.835], [5.086, 5.855, 9.943], [4.525, 7.94, 17.447], [4.506, 4.257, 7.494], [0.11, 7.644, 7.479], [5.345, 5.358, 8.408], [6.912, 7.147, 12.593], [3.329, 9.028, 7.806], [9.567, 7.525, 5.099], [6.842, 2.643, 6.875], [7.926, 3.395, 10.829], [10.093, 3.659, 13.701], [4.811, 9.527, 11.719], [8.415, 0.563, 12.687], [4.013, 4.857, 10.619], [0.644, 8.957, 14.431], [6.6, 5.788, 10.47], [7.925, 6.932, 15.868], [0.347, 7.223, 12.464], [6.502, 4.025, 13.083], [10.292, 3.639, 23.921], [3.264, 9.377, 18.551], [10.02, 7.745, 19.693], [10.29, 10.33, 22.395], [5.04, 9.211, 22.108], [6.793, 5.309, 20.248], [5.066, 6.696, 19.753], [5.039, 6.489, 21.909], [5.041, 3.96, 22.099], [6.788, 3.64, 23.918], [3.267, 2.614, 20.169], [8.54, 9.215, 22.102], [5.059, 1.317, 19.795], [6.79, 5.078, 22.389], [10.292, 6.446, 23.86], [10.288, 1.196, 23.872], [8.54, 4.764, 18.33], [1.539, 9.21, 22.104], [10.369, 5.289, 20.111], [3.291, 5.326, 20.297], [1.539, 7.737, 23.492], [3.308, 0.094, 20.268], [3.361, 4.005, 18.726], [8.541, 3.965, 22.106], [5.057, 10.416, 18.304], [7.126, 8.34, 15.542], [5.135, 4.094, 15.411], [9.191, 9.47, 14.942], [5.048, 1.239, 21.911], [8.54, 6.492, 21.906], [3.287, 8.886, 23.922], [6.719, 0.14, 20.358], [4.44, 8.173, 14.68], [1.592, 0.2, 18.366], [6.672, 3.88, 18.642], [1.54, 2.491, 23.497], [8.429, 6.51, 19.51], [5.039, 7.739, 23.495], [7.803, 0.327, 15.968], [7.163, 1.598, 12.539], [10.292, 5.076, 22.389], [3.29, 6.443, 23.864], [1.544, 6.487, 21.906], [10.288, 8.887, 23.919], [3.29, 10.324, 22.394], [10.436, 9.416, 18.555], [6.789, 6.446, 23.863], [6.79, 8.888, 23.921], [8.541, 1.244, 21.911], [1.476, 1.576, 19.783], [1.542, 3.958, 22.102], [7.397, 2.925, 15.354], [3.291, 3.637, 23.919], [3.291, 5.076, 22.389], [8.539, 7.742, 23.491], [5.042, 2.492, 23.493], [3.292, 1.195, 23.864], [8.408, 1.229, 19.761], [1.536, 1.237, 21.914], [3.438, 7.854, 19.956], [6.713, 7.789, 19.491], [6.79, 10.33, 22.396], [0.064, 4.144, 18.216], [10.329, 0.146, 20.297], [1.565, 8.158, 18.374], [8.54, 2.492, 23.498], [2.953, 9.512, 16.422], [10.111, 2.525, 19.466], [6.794, 1.197, 23.871], [1.732, 2.889, 18.154], [5.066, 5.247, 18.348], [1.518, 6.718, 19.762], [2.51, 6.882, 15.839], [3.541, 4.746, 14.468], [6.798, 2.624, 20.141], [4.959, 2.744, 18.278], [1.546, 2.446, 14.882], [10.114, 9.549, 16.654], [5.952, 8.718, 13.447], [8.087, 7.125, 17.489], [2.7, 0.524, 11.326], [1.036, 3.861, 12.185], [1.72, 5.376, 18.302], [1.919, 0.585, 15.596], [8.474, 10.106, 18.585], [1.27, 9.291, 12.439], [9.741, 2.273, 16.206], [0.803, 6.713, 14.615], [7.815, 9.667, 13.227], [6.757, 9.159, 17.676]]}, "structure_after_r2SCAN": {"cell_angstrom": [10.5, 10.5, 29.0], "elements": "O O O O O O Si Si O Si Si O Si Si O O O Si O O O O O Si O Si O O O O O O Si O O Si Si Si O Si O O O O Si O O O Si O O Si Si Si O Si O O O Si O Si O O O Si O O O Si O O O Hf O Hf O O Hf O O O O O Hf Hf O O O O O O Hf O Hf O O O O Hf O O O O O O Hf Hf Hf Hf O O Hf O O O Hf Hf O O O Hf O O O Hf Hf Hf O Hf O O O Hf Hf O O Hf O O O O O Hf O Hg O O O O Lu O Hg Lu O Hg O Hg O Lu O Lu", "tags": "010010110101110000001111100001100101110110010101000011100010001111111111211221122212122212112112111122211112121122222122212122222121121112112111111111111111111111", "positions_angstrom": [[6.141, 8.973, 7.373], [6.953, 5.484, 15.236], [9.391, 1.949, 9.133], [10.166, 5.298, 6.327], [0.838, 7.766, 9.991], [6.963, 2.756, 8.485], [8.323, 3.213, 9.25], [0.037, 3.003, 14.917], [1.742, 6.793, 5.555], [4.933, 8.74, 10.377], [8.683, 5.002, 6.933], [9.012, 0.407, 11.138], [8.045, 1.752, 16.049], [3.468, 7.697, 15.86], [5.403, 3.307, 6.528], [3.148, 7.397, 7.732], [1.824, 9.548, 8.056], [3.17, 6.574, 6.327], [3.683, 3.306, 8.505], [4.172, 9.455, 9.122], [6.556, 8.491, 10.354], [9.496, 0.442, 13.65], [8.867, 7.315, 10.797], [3.962, 3.26, 10.168], [4.347, 7.222, 10.267], [0.199, 6.823, 6.077], [8.494, 9.266, 6.649], [4.538, 7.1, 5.598], [6.724, 8.22, 5.078], [5.337, 2.613, 10.825], [1.767, 5.124, 13.28], [7.877, 6.436, 6.712], [0.592, 8.653, 8.643], [2.659, 2.653, 10.938], [10.077, 9.801, 9.126], [9.042, 0.412, 9.556], [10.417, 6.887, 11.054], [7.289, 7.204, 11.11], [7.638, 0.006, 8.887], [6.426, 4.087, 14.576], [0.07, 4.412, 15.798], [3.407, 5.007, 6.579], [8.854, 4.558, 8.506], [0.134, 5.317, 10.893], [5.357, 8.448, 6.016], [9.025, 7.118, 14.883], [4.016, 9.436, 6.358], [7.598, 1.985, 17.591], [8.147, 7.855, 5.867], [7.968, 3.675, 6.248], [6.979, 1.038, 6.54], [7.304, 10.127, 7.361], [6.669, 2.963, 11.751], [5.108, 5.849, 9.942], [4.342, 7.63, 17.298], [4.506, 4.257, 7.494], [0.11, 7.644, 7.479], [5.345, 5.358, 8.408], [6.83, 7.09, 12.632], [3.329, 9.028, 7.806], [9.567, 7.525, 5.099], [6.842, 2.643, 6.875], [7.915, 3.411, 10.796], [10.014, 3.329, 13.431], [4.57, 9.457, 11.767], [8.3, 0.501, 12.564], [4.088, 4.801, 10.643], [0.361, 8.898, 14.982], [6.645, 5.87, 10.414], [7.678, 6.832, 15.73], [0.312, 7.36, 12.599], [6.407, 4.045, 12.934], [10.064, 3.372, 23.586], [3.037, 9.129, 18.302], [9.836, 7.537, 19.443], [10.062, 10.063, 22.06], [4.812, 8.945, 21.773], [6.562, 5.043, 19.914], [4.8, 6.429, 19.444], [4.812, 6.223, 21.574], [4.813, 3.693, 21.764], [6.56, 3.374, 23.583], [3.058, 2.376, 19.83], [8.312, 8.948, 21.767], [4.844, 1.105, 19.484], [6.562, 4.812, 22.054], [10.064, 6.179, 23.525], [10.06, 0.93, 23.537], [8.313, 4.571, 18.005], [1.311, 8.943, 21.768], [10.109, 5.052, 19.794], [3.07, 5.086, 19.946], [1.311, 7.471, 23.157], [3.055, -0.132, 19.946], [3.134, 3.753, 18.391], [8.313, 3.698, 21.771], [4.771, 10.207, 18.005], [6.914, 8.286, 15.42], [4.953, 3.784, 15.161], [8.737, 9.321, 14.697], [4.82, 0.972, 21.576], [8.312, 6.225, 21.571], [3.059, 8.619, 23.588], [6.554, -0.181, 19.895], [4.286, 7.612, 14.51], [1.381, -0.058, 18.028], [6.448, 3.656, 18.348], [1.312, 2.224, 23.162], [8.238, 6.24, 19.304], [4.811, 7.472, 23.16], [7.669, 0.256, 15.627], [7.131, 1.612, 12.502], [10.064, 4.81, 22.054], [3.063, 6.176, 23.529], [1.316, 6.22, 21.571], [10.06, 8.62, 23.584], [3.062, 10.057, 22.059], [10.258, 9.141, 18.292], [6.561, 6.18, 23.528], [6.562, 8.621, 23.586], [8.313, 0.978, 21.576], [1.291, 1.325, 19.476], [1.314, 3.691, 21.767], [7.353, 2.901, 15.151], [3.063, 3.37, 23.584], [3.063, 4.809, 22.054], [8.311, 7.475, 23.156], [4.814, 2.226, 23.158], [3.065, 0.928, 23.529], [8.215, 1.001, 19.44], [1.308, 0.971, 21.579], [3.178, 7.618, 19.694], [6.486, 7.52, 19.321], [6.562, 10.063, 22.061], [-0.189, 3.89, 17.976], [10.122, -0.141, 19.939], [1.351, 7.899, 18.031], [8.312, 2.225, 23.163], [2.935, 9.268, 16.126], [9.91, 2.297, 19.23], [6.566, 0.93, 23.536], [1.495, 2.632, 17.834], [4.838, 4.993, 18.023], [1.312, 6.471, 19.464], [2.279, 6.634, 15.753], [3.417, 4.58, 14.224], [6.59, 2.355, 19.822], [4.758, 2.496, 17.96], [1.515, 2.29, 14.73], [10.204, 9.39, 16.157], [5.702, 8.578, 13.421], [7.955, 7.036, 17.319], [2.606, 0.701, 11.886], [0.936, 3.796, 11.962], [1.454, 5.114, 18.017], [2.052, 0.512, 15.505], [8.419, 9.951, 18.055], [1.376, 9.118, 12.642], [9.653, 2.101, 16.002], [0.558, 6.28, 14.692], [7.553, 9.626, 12.992], [6.518, 8.982, 17.747]]}, "run_times": ["melt and quench of 2 cells with the learned potential PET-MAD, 64 runs (162 atoms): 2,402 to 5,779 s each on 4 vCPUs (AMD EPYC, Intel Xeon).", "r²SCAN relaxation, 122 runs (162 atoms): 155 to 1,559 s each on 16 vCPUs (AMD EPYC, Intel Xeon).", "HSE06 single point, 3 runs (162 atoms): 502 to 911 s each on 16 vCPUs (AMD EPYC, Intel Xeon)."]}